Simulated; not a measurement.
{"formula": "Lu4Sc2C3S3", "space_group": "C2/c", "property": "relaxed structure and formation energy", "method": {"name": "r²SCAN", "program": "dft", "known_error": "On compounds other than oxides and halides in our tests, it missed measured formation enthalpies by 0.06 eV per atom and volumes by 1.6% on average. Its competing phases and elements may have used any of our builds. Put on one zero, their energies agreed within 0.13 meV per atom in nine of ten, but about one magnetic run in fifty ended in another state."}, "notes": ["A learned potential took the relaxation's first steps, and DFT finished it. No distortion of lower symmetry was looked for, except any that an order of spins or orbitals brings, so the crystal may be unstable against one.", "The hull is built from a list of measured and predicted phases of these elements, in the same method. Most of those were relaxed by a learned potential and then loosely by DFT, which in a few left the potential's cell as it was.", "In our tests the cohesive energies of 22 transition metals missed by 0.4 eV per atom on average, and a compound carries its elements' errors in proportion.", "A label such as Lu1 counts that element's sites, in the structure's order.", "Our list of phases has no other structure of this formula, so none was compared."], "caution": "Some of these results are doubtful; see the notes after them.", "structure": {"cell": {"a": 10.644, "b": 6.144, "c": 12.816, "beta": 106.04}, "sites": [["Lu", "8f", 0.1182, 0.084, 0.1044], ["Lu", "8f", 0.2155, 0.0827, 0.3956], ["Sc", "8f", 0.0496, 0.4174, 0.9008], ["C", "4c", 0.25, 0.25, 0], ["C", "8f", 0.081, 0.257, 0.5], ["S", "4e", 0, 0.9082, 0.25], ["S", "8f", 0.1626, 0.4208, 0.2502]], "relaxed_in": "r²SCAN", "before_relaxation": {"source": "a calculated one from the Open Quantum Materials Database", "space_group": "C2/c", "cell": {"a": 10.67, "b": 6.157, "c": 12.862, "beta": 106.01}, "sites": [["Lu", "8f", 0.1182, 0.0839, 0.1046], ["Lu", "8f", 0.2154, 0.0831, 0.3954], ["Sc", "8f", 0.05, 0.417, 0.9014], ["C", "4c", 0.25, 0.25, 0], ["C", "8f", 0.0809, 0.2574, 0.5], ["S", "4e", 0, 0.908, 0.25], ["S", "8f", 0.1621, 0.4217, 0.2502]]}}, "values": {"formation_energy_eV_per_atom": -1.531, "energy_above_hull_meV_per_atom": 23, "cohesive_energy_eV_per_atom": 6.29, "band_gap_eV": 0.08, "gap_is_direct": false, "least_direct_gap_eV": 0.64, "density_g_per_cm3": 7.6, "volume_Å3_per_atom": 16.78, "magnetic_order": "none", "dimensions_of_bonding": 3, "is_polar": false, "nearest_neighbours_Å": {"Sc–C": 2.34, "Lu–C": 2.41, "Sc–S": 2.72}, "neighbours": {"Lu1 and Lu2": "3 C at 2.41 to 2.46 Å, 3 S at 2.74 Å, 4 Sc at 3.24 to 3.56 Å and 6 Lu at 3.29 to 3.59 Å [LuC₃S₃ octahedron, angles 82 to 95°]", "Sc": "3 C (2 at 2.34 and 1 at 2.39 Å), 3 S (1 at 2.72 and 2 at 2.73 Å), 1 Sc at 3.18 Å and 8 Lu at 3.24 to 3.56 Å [ScC₃S₃ octahedron, angles 79 to 96°]", "C1": "2 Sc at 2.39 Å and 4 Lu (2 at 2.41 and 2 at 2.42 Å)", "C2": "2 Sc at 2.34 Å and 4 Lu (2 at 2.42 and 2 at 2.46 Å)", "S1 and S2": "2 Sc at 2.72 to 2.73 Å and 4 Lu at 2.74 Å"}, "lowest_mixture_of_other_formulas": [{"formula": "Lu2CS", "space_group": "R-3m", "share_of_atoms": 0.667, "formation_energy_eV_per_atom": -1.556, "structure_is_from": "Alexandria"}, {"formula": "Sc2CS", "space_group": "R-3m", "share_of_atoms": 0.333, "formation_energy_eV_per_atom": -1.551, "structure_is_from": "Alexandria"}], "energy_above_that_mixture_meV_per_atom": 23}, "notes_on_the_results": {"notes": ["With a gap as narrow as this crystal's, r²SCAN can put the wrong valley lowest, as it does in Ge.", "Through its 3 C and 3 S, each Lu shares a face with 1 Lu, edges with 5 Lu and 4 Sc, and corners with 5 Lu (Lu–C/S–Lu 134 to 180°) and 4 Sc. Through its 3 C and 3 S, Sc shares a face with 1 Sc, edges with 8 Lu and 1 Sc, and corners with 8 Lu and 1 Sc (Sc–C–Sc 180°).", "The formation energy is relative to hcp Lu (ferromagnetic in r²SCAN, unlike the real metal; the moments lower that metal by about 25 meV per Lu atom), hcp Sc (ferromagnetic in r²SCAN, unlike the real metal; the moments lower that metal by about 40 meV per Sc atom), graphite and orthorhombic S₈.", "No lower state came from starting with parallel spins.", "The band gap is indirect, from Γ to the zone-boundary point k = (1, 0, 0). The least direct gap lies at the zone-boundary point k = (1, 0, 0). Here k is in the reciprocal axes of the conventional cell.", "In r²SCAN, a gap as narrow as this crystal's is often half the real one, or less."]}, "run_times": {"relaxation_and_ground_state": ["The learned potential PET-MAD, first guess at the structure, which DFT may not use (24 atoms): 11 s on 4 vCPUs (Intel Xeon).", "r²SCAN single point, 6 runs (24 atoms): from 16 s (30 k-points, spin-polarised) to 43 s (240 k-points) on 16 vCPUs (Intel Xeon), summing to 2.6 min.", "r²SCAN relaxation (24 atoms, 50 k-points, 6 steps): 25 s on 16 vCPUs (Intel Xeon).", "r²SCAN single point with band energies, 2 runs (24 atoms, 120 k-points): 37 s (bands at 36 k-points) and 59 s (bands at 169 k-points) on 16 vCPUs (Intel Xeon).", "Together these used 75 vCPU-minutes."]}}